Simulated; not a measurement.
{"formula": "Mn3Cr(PO4)4", "space_group": "Pm", "property": "refractive index and optical absorption", "method": {"name": "r²SCAN+U by independent particles, moved to HSE06's gap, without excitons, local fields, phonons or spin–orbit coupling", "program": "dft", "known_error": "We have no test on magnets, and in our tests on 54 other crystals with direct gaps over 1.2 eV, it missed the refractive index measured below the gap by 3% on average."}, "notes": ["The onsets share the error of HSE06's gap. In our tests on 44 magnetic insulators of 3d metals, HSE06 missed the measured gap, mostly an edge of absorption, by 0.7 eV on average, and was usually too wide.", "Coordinates of k are in the reciprocal axes of the conventional cell.", "The remaining notes are on the crystal's structure and ground state.", "In our tests on oxides, the gap in r²SCAN with a U missed measured ones by 0.5 eV on average, and was about as often too wide as too narrow.", "r²SCAN+U can choose the wrong magnetic order, or give one to a crystal that really has none."], "caution": "Some of these results are doubtful; see the notes after them.", "structure": {"cell": {"a": 4.769, "b": 5.852, "c": 9.665, "beta": 90.91}, "sites": [["Mn", "1a", 0, 0, 0], ["Mn", "1a", 0.338, 0, 0.4948], ["Mn", "1b", 0.4971, 0.5, 0.9334], ["Cr", "1b", 0.8627, 0.5, 0.441], ["P", "1a", 0.5194, 0, 0.8108], ["P", "1a", 0.8077, 0, 0.3094], ["P", "1b", 0.0307, 0.5, 0.1226], ["P", "1b", 0.3088, 0.5, 0.6231], ["O", "1a", 0.1268, 0, 0.3333], ["O", "1a", 0.2041, 0, 0.8362], ["O", "1a", 0.5638, 0, 0.6543], ["O", "1a", 0.7589, 0, 0.153], ["O", "1b", 0.0867, 0.5, 0.2772], ["O", "1b", 0.2509, 0.5, 0.7773], ["O", "1b", 0.6198, 0.5, 0.5995], ["O", "1b", 0.7131, 0.5, 0.0955], ["O", "2c", 0.1753, 0.2952, 0.0507], ["O", "2c", 0.1502, 0.2985, 0.5479], ["O", "2c", 0.6703, 0.2051, 0.8799], ["O", "2c", 0.6654, 0.2077, 0.3801]], "relaxed_in": "r²SCAN+U (U = 1.7 eV on Mn and 1 eV on Cr)", "starting_structure": "a calculated one from the Materials Project"}, "values": {"refractive_index_at_long_wavelengths": 1.87, "electronic_permittivity": 3.51, "refractive_index_at_589_nm": 1.94, "refractive_index_at_589_nm_by_polarisation": {"at 20° from a": 1.86, "along b": 1.95, "at 21° from c": 2.01}, "birefringence_at_long_wavelengths": 0.119, "birefringence_at_589_nm": 0.151, "abbe_number": 14, "onset_of_direct_absorption_at_1_per_μm_eV": 3.02, "onset_above_band_gap_eV": 0.22, "onset_of_direct_absorption_at_10_per_μm_eV": 4.01, "direct_absorption_at_589_nm_per_μm": 0, "efficiency_of_an_ideal_solar_cell_0.5_μm_thick_by_direct_absorption_percent": 5.3}, "ground_state": {"method": "r²SCAN+U", "program": "dft", "energy_above_hull_meV_per_atom": 23, "magnetic_order": "ferrimagnetic"}, "notes_on_the_results": {"notes": ["Every transition is moved up by 1.49 eV, which makes the least direct gap 2.81 eV, as in HSE06. That is also its band gap, to within 0.02 eV.", "The transition across r²SCAN+U's least direct gap, at the zone-boundary point k = (0.5, 0, 0), is weak: its Kane energy 2|p|²/m is 0.06 eV, as a mean over polarisations. No transition at that point up to 3.0 eV higher has a mean Kane energy of 1 eV.", "Some polarisation reaches 1 per μm at 2.81 eV, and at 3.72 eV all of them do, a spread of 0.90 eV. The first polarisation lies along b and the last at 29° from a, 90° apart. In between, the strongest absorption falls back to 1.0 per μm, at 2.99 eV.", "Up to 10 eV, the mean ε₂, smoothed, has peaks of 0.93 at 3.2 eV, 1.7 at 4.5 eV and 2.7 at 7.7 eV.", "Sunlight (AM1.5G) offers 3.1 mA/cm² above the band gap of 2.80 eV, of which a film 500 nm thick on a mirror, with no reflection at its front, absorbs 2.3. With only the radiative loss of a perfect absorber with that gap, a film's efficiency would be 5.3%. That is as uncertain as the absorption near the edge.", "The shift exceeds the gap that it corrects, so the strength of the absorption near the edge is uncertain. Where that absorption is strong, the index is uncertain too, even at long wavelengths. In a magnet one shift for all transitions is crude, and those within an ion's own shell, which colour many such crystals, are missing.", "The remaining notes are on the crystal's structure and ground state.", "In rougher runs, whose k-points may differ, another magnetic order has nearly the lowest one's energy, and a gap in r²SCAN+U that is about 0.4 eV narrower."]}, "run_times": {"this_property": ["HSE06 single point with band energies (24 atoms, 30 k-points, bands at 7 k-points, spin-polarised): 81 s on 16 vCPUs (AMD EPYC).", "r²SCAN+U single point with independent-particle optics, 2 runs (24 atoms, 168 k-points, spin-polarised): 1.7 min (1 k-point for the optics, 50 empty bands) and 25 min (83 empty bands) on 16 vCPUs (AMD EPYC).", "Together these used 7.4 vCPU-hours."]}}